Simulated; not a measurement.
{"series": "dissociative adsorption, as the face changes (reaction: Si₂H₆(g) → SiH₃* + SiH₃*; crystal: Si; cover of the other sites: H; site's atoms: Si and Ge)", "what_changes": "the face", "about": "These values are gathered from the members' own records, and the series may have further members that aren't given here. A pair of members is compared in the methods that have both. The methods disagree on it if two put it in opposite orders, each by more than any stated margin, and it's otherwise too close to tell if one is within that margin. Signs are counted likewise. A percentage is null where the mean size is within the margin. Agreement between methods doesn't show that they're right.", "quantities": [{"quantity": "the barrier from the lowest earlier minimum on the surface to the saddle, in eV", "methods_and_checks": [{"for": ["(001)-2×1 with rebonded SB steps, at two neighbouring rebonded atoms at a step's foot (bare Si and bare Ge)"], "about": "Plane-wave PAW DFT on slabs in the DFT code, with no zero-point terms. A learned potential proposed the structures, r²SCAN+rVV10 converged them, and any other method is a single point on those. This sort of step missed our check against measurements. Against 3 measured activation energies of hydrides' and HCl's sticking on Si(001) and Ge(001), with zero-point terms added and the lowest of our mechanisms for each, r²SCAN+rVV10 was off by 0.33 eV on average (98% of their mean size), and too low in each. On the same structures the error was 0.26 eV (77%) in HSE06-D3(BJ), 0.21 eV (62%) in rev-vdW-DF2, 0.19 eV (57%) in RPBE. An apparent activation energy of sticking is only a rough measure of the saddle's energy from the gas. RPBE has no dispersion term, so can put a state that dispersion binds, as it does a large adsorbed molecule, far too high. The methods' agreement is therefore also counted without it."}, {"for": ["(001)-2×1, at the two atoms of one dimer (bare Si and bare Ge)", "(110), at two bonded surface atoms (bare Si and bare Ge)"], "about": "Plane-wave PAW DFT on slabs in the DFT code, with no zero-point terms. A learned potential proposed the structures, r²SCAN+rVV10 converged them, and any other method is a single point on those. This sort of step missed our check against measurements. Against 3 measured activation energies of hydrides' and HCl's sticking on Si(001) and Ge(001), with zero-point terms added and the lowest of our mechanisms for each, r²SCAN+rVV10 was off by 0.33 eV on average (98% of their mean size), and too low in each. On the same structures the error was 0.26 eV (77%) in HSE06-D3(BJ), 0.21 eV (62%) in rev-vdW-DF2, 0.19 eV (57%) in RPBE. An apparent activation energy of sticking is only a rough measure of the saddle's energy from the gas. RPBE has no dispersion term, so can put a state that dispersion binds, as it does a large adsorbed molecule, far too high. The methods' agreement is therefore also counted without it. A value “on a cluster” is a hybrid's on the slab, corrected to the named method on a cluster that is cut from it, and so isn't independent of that hybrid's."}], "members": [{"member": "(001)-2×1 with rebonded SB steps, at two neighbouring rebonded atoms at a step's foot (bare Si and bare Ge)", "r²SCAN+rVV10": 0.35, "HSE06-D3(BJ)": 0.36, "rev-vdW-DF2": 0.37, "RPBE": 0.48}, {"member": "(001)-2×1, at the two atoms of one dimer (bare Si and bare Ge)", "r²SCAN+rVV10": 0.66, "CCSD(T) on a cluster": 0.71, "HSE06-D3(BJ)": 0.57, "rev-vdW-DF2": 0.7, "RPBE": 0.82, "ωB97M-V": 0.66}, {"member": "(110), at two bonded surface atoms (bare Si and bare Ge)", "r²SCAN+rVV10": 0.51, "CCSD(T) on a cluster": 0.69, "HSE06-D3(BJ)": 0.52, "rev-vdW-DF2": 0.58, "RPBE": 0.62, "ωB97M-V on a cluster": 0.7}], "agreement": {"margin": 0.03, "all methods but RPBE and CCSD(T) on a cluster and ωB97M-V on a cluster": {"on_each_member's_sign": {"agree": 3, "disagree": 0}, "on_each_pair's_order": {"agree": 3, "disagree": 0}}, "all methods": {"on_each_member's_sign": {"agree": 3, "disagree": 0}, "on_each_pair's_order": {"agree": 2, "disagree": 0, "too_close_to_tell": 1}}, "HSE06-D3(BJ) against r²SCAN+rVV10": {"on_each_member's_sign": {"agree": 3, "disagree": 0}, "on_each_pair's_order": {"agree": 3, "disagree": 0}, "mean_difference": -0.0233, "mean_absolute_difference_as_percent_of_the_mean_size": 7.2, "mean_absolute_difference_in_changes_between_members_as_percent_of_their_mean_size": 32.3}, "rev-vdW-DF2 against r²SCAN+rVV10": {"on_each_member's_sign": {"agree": 3, "disagree": 0}, "on_each_pair's_order": {"agree": 3, "disagree": 0}, "mean_difference": 0.0433, "mean_absolute_difference_as_percent_of_the_mean_size": 8.6, "mean_absolute_difference_in_changes_between_members_as_percent_of_their_mean_size": 16.1}, "RPBE against r²SCAN+rVV10": {"on_each_member's_sign": {"agree": 3, "disagree": 0}, "on_each_pair's_order": {"agree": 3, "disagree": 0}, "mean_difference": 0.133, "mean_absolute_difference_as_percent_of_the_mean_size": 26.3, "mean_absolute_difference_in_changes_between_members_as_percent_of_their_mean_size": 16.1}, "CCSD(T) on a cluster against r²SCAN+rVV10": {"on_each_member's_sign": {"agree": 2, "disagree": 0}, "on_each_pair's_order": {"agree": 0, "disagree": 0, "too_close_to_tell": 1}, "mean_difference": 0.115, "mean_absolute_difference_as_percent_of_the_mean_size": 19.7, "mean_absolute_difference_in_changes_between_members_as_percent_of_their_mean_size": 86.7}}}, {"quantity": "the largest rise on the whole way from the reactants to the products, any desorption included, in eV", "methods_and_checks": [{"for": ["(001)-2×1 with rebonded SB steps, at two neighbouring rebonded atoms at a step's foot (bare Si and bare Ge)"], "about": "Plane-wave PAW DFT on slabs in the DFT code, with no zero-point terms. A learned potential proposed the structures, r²SCAN+rVV10 converged them, and any other method is a single point on those. This sort of step missed our check against measurements. Against 3 measured activation energies of hydrides' and HCl's sticking on Si(001) and Ge(001), with zero-point terms added and the lowest of our mechanisms for each, r²SCAN+rVV10 was off by 0.33 eV on average (98% of their mean size), and too low in each. On the same structures the error was 0.26 eV (77%) in HSE06-D3(BJ), 0.21 eV (62%) in rev-vdW-DF2, 0.19 eV (57%) in RPBE. An apparent activation energy of sticking is only a rough measure of the saddle's energy from the gas. RPBE has no dispersion term, so can put a state that dispersion binds, as it does a large adsorbed molecule, far too high. The methods' agreement is therefore also counted without it."}, {"for": ["(001)-2×1, at the two atoms of one dimer (bare Si and bare Ge)", "(110), at two bonded surface atoms (bare Si and bare Ge)"], "about": "Plane-wave PAW DFT on slabs in the DFT code, with no zero-point terms. A learned potential proposed the structures, r²SCAN+rVV10 converged them, and any other method is a single point on those. This sort of step missed our check against measurements. Against 3 measured activation energies of hydrides' and HCl's sticking on Si(001) and Ge(001), with zero-point terms added and the lowest of our mechanisms for each, r²SCAN+rVV10 was off by 0.33 eV on average (98% of their mean size), and too low in each. On the same structures the error was 0.26 eV (77%) in HSE06-D3(BJ), 0.21 eV (62%) in rev-vdW-DF2, 0.19 eV (57%) in RPBE. An apparent activation energy of sticking is only a rough measure of the saddle's energy from the gas. RPBE has no dispersion term, so can put a state that dispersion binds, as it does a large adsorbed molecule, far too high. The methods' agreement is therefore also counted without it. A value “on a cluster” is a hybrid's on the slab, corrected to the named method on a cluster that is cut from it, and so isn't independent of that hybrid's."}], "members": [{"member": "(001)-2×1 with rebonded SB steps, at two neighbouring rebonded atoms at a step's foot (bare Si and bare Ge)", "r²SCAN+rVV10": 0.35, "HSE06-D3(BJ)": 0.36, "rev-vdW-DF2": 0.37, "RPBE": 0.48}, {"member": "(001)-2×1, at the two atoms of one dimer (bare Si and bare Ge)", "r²SCAN+rVV10": 0.66, "CCSD(T) on a cluster": 0.71, "HSE06-D3(BJ)": 0.57, "rev-vdW-DF2": 0.7, "RPBE": 1.07, "ωB97M-V": 0.66}, {"member": "(110), at two bonded surface atoms (bare Si and bare Ge)", "r²SCAN+rVV10": 0.51, "CCSD(T) on a cluster": 0.69, "HSE06-D3(BJ)": 0.52, "rev-vdW-DF2": 0.58, "RPBE": 0.85, "ωB97M-V on a cluster": 0.7}], "agreement": {"margin": 0.03, "all methods but RPBE and CCSD(T) on a cluster and ωB97M-V on a cluster": {"on_each_member's_sign": {"agree": 3, "disagree": 0}, "on_each_pair's_order": {"agree": 3, "disagree": 0}}, "all methods": {"on_each_member's_sign": {"agree": 3, "disagree": 0}, "on_each_pair's_order": {"agree": 2, "disagree": 0, "too_close_to_tell": 1}}, "HSE06-D3(BJ) against r²SCAN+rVV10": {"on_each_member's_sign": {"agree": 3, "disagree": 0}, "on_each_pair's_order": {"agree": 3, "disagree": 0}, "mean_difference": -0.0233, "mean_absolute_difference_as_percent_of_the_mean_size": 7.2, "mean_absolute_difference_in_changes_between_members_as_percent_of_their_mean_size": 32.3}, "rev-vdW-DF2 against r²SCAN+rVV10": {"on_each_member's_sign": {"agree": 3, "disagree": 0}, "on_each_pair's_order": {"agree": 3, "disagree": 0}, "mean_difference": 0.0433, "mean_absolute_difference_as_percent_of_the_mean_size": 8.6, "mean_absolute_difference_in_changes_between_members_as_percent_of_their_mean_size": 16.1}, "RPBE against r²SCAN+rVV10": {"on_each_member's_sign": {"agree": 3, "disagree": 0}, "on_each_pair's_order": {"agree": 3, "disagree": 0}, "mean_difference": 0.293, "mean_absolute_difference_as_percent_of_the_mean_size": 57.9, "mean_absolute_difference_in_changes_between_members_as_percent_of_their_mean_size": 90.3}, "CCSD(T) on a cluster against r²SCAN+rVV10": {"on_each_member's_sign": {"agree": 2, "disagree": 0}, "on_each_pair's_order": {"agree": 0, "disagree": 0, "too_close_to_tell": 1}, "mean_difference": 0.115, "mean_absolute_difference_as_percent_of_the_mean_size": 19.7, "mean_absolute_difference_in_changes_between_members_as_percent_of_their_mean_size": 86.7}}}, {"quantity": "the saddle's energy from the gas, in eV", "methods_and_checks": [{"for": ["(001)-2×1 with rebonded SB steps, at two neighbouring rebonded atoms at a step's foot (bare Si and bare Ge)"], "about": "Plane-wave PAW DFT on slabs in the DFT code, with no zero-point terms. A learned potential proposed the structures, r²SCAN+rVV10 converged them, and any other method is a single point on those. This sort of step missed our check against measurements. Against 3 measured activation energies of hydrides' and HCl's sticking on Si(001) and Ge(001), with zero-point terms added and the lowest of our mechanisms for each, r²SCAN+rVV10 was off by 0.33 eV on average (98% of their mean size), and too low in each. On the same structures the error was 0.26 eV (77%) in HSE06-D3(BJ), 0.21 eV (62%) in rev-vdW-DF2, 0.19 eV (57%) in RPBE. An apparent activation energy of sticking is only a rough measure of the saddle's energy from the gas. RPBE has no dispersion term, so can put a state that dispersion binds, as it does a large adsorbed molecule, far too high. The methods' agreement is therefore also counted without it."}, {"for": ["(001)-2×1, at the two atoms of one dimer (bare Si and bare Ge)", "(110), at two bonded surface atoms (bare Si and bare Ge)"], "about": "Plane-wave PAW DFT on slabs in the DFT code, with no zero-point terms. A learned potential proposed the structures, r²SCAN+rVV10 converged them, and any other method is a single point on those. This sort of step missed our check against measurements. Against 3 measured activation energies of hydrides' and HCl's sticking on Si(001) and Ge(001), with zero-point terms added and the lowest of our mechanisms for each, r²SCAN+rVV10 was off by 0.33 eV on average (98% of their mean size), and too low in each. On the same structures the error was 0.26 eV (77%) in HSE06-D3(BJ), 0.21 eV (62%) in rev-vdW-DF2, 0.19 eV (57%) in RPBE. An apparent activation energy of sticking is only a rough measure of the saddle's energy from the gas. RPBE has no dispersion term, so can put a state that dispersion binds, as it does a large adsorbed molecule, far too high. The methods' agreement is therefore also counted without it. A value “on a cluster” is a hybrid's on the slab, corrected to the named method on a cluster that is cut from it, and so isn't independent of that hybrid's."}], "members": [{"member": "(001)-2×1 with rebonded SB steps, at two neighbouring rebonded atoms at a step's foot (bare Si and bare Ge)", "r²SCAN+rVV10": -0.17, "HSE06-D3(BJ)": -0.36, "rev-vdW-DF2": -0.35, "RPBE": 0.47}, {"member": "(001)-2×1, at the two atoms of one dimer (bare Si and bare Ge)", "r²SCAN+rVV10": 0.14, "CCSD(T) on a cluster": 0.14, "HSE06-D3(BJ)": -0.13, "rev-vdW-DF2": 0.18, "RPBE": 1.07, "ωB97M-V": 0.02}, {"member": "(110), at two bonded surface atoms (bare Si and bare Ge)", "r²SCAN+rVV10": 0.04, "CCSD(T) on a cluster": 0.22, "HSE06-D3(BJ)": -0.1, "rev-vdW-DF2": 0.15, "RPBE": 0.85, "ωB97M-V on a cluster": 0.16}], "agreement": {"margin": 0.03, "all methods but RPBE and CCSD(T) on a cluster and ωB97M-V on a cluster": {"on_each_member's_sign": {"agree": 1, "disagree": 2}, "on_each_pair's_order": {"agree": 2, "disagree": 0, "too_close_to_tell": 1}}, "all methods": {"on_each_member's_sign": {"agree": 0, "disagree": 3}, "on_each_pair's_order": {"agree": 2, "disagree": 1}}, "HSE06-D3(BJ) against r²SCAN+rVV10": {"on_each_member's_sign": {"agree": 1, "disagree": 2}, "on_each_pair's_order": {"agree": 2, "disagree": 0, "too_close_to_tell": 1}, "mean_difference": -0.2, "mean_absolute_difference_as_percent_of_the_mean_size": 171.4, "mean_absolute_difference_in_changes_between_members_as_percent_of_their_mean_size": 41.9}, "rev-vdW-DF2 against r²SCAN+rVV10": {"on_each_member's_sign": {"agree": 3, "disagree": 0}, "on_each_pair's_order": {"agree": 2, "disagree": 0, "too_close_to_tell": 1}, "mean_difference": -0.01, "mean_absolute_difference_as_percent_of_the_mean_size": 94.3, "mean_absolute_difference_in_changes_between_members_as_percent_of_their_mean_size": 93.5}, "RPBE against r²SCAN+rVV10": {"on_each_member's_sign": {"agree": 2, "disagree": 1}, "on_each_pair's_order": {"agree": 3, "disagree": 0}, "mean_difference": 0.793, "mean_absolute_difference_as_percent_of_the_mean_size": 680.0, "mean_absolute_difference_in_changes_between_members_as_percent_of_their_mean_size": 93.5}, "CCSD(T) on a cluster against r²SCAN+rVV10": {"on_each_member's_sign": {"agree": 2, "disagree": 0}, "on_each_pair's_order": {"agree": 0, "disagree": 1}, "mean_difference": 0.09, "mean_absolute_difference_as_percent_of_the_mean_size": 100.0, "mean_absolute_difference_in_changes_between_members_as_percent_of_their_mean_size": 180.0}}}, {"quantity": "the adsorption energy, in eV", "methods_and_checks": [{"for": ["(001)-2×1 with rebonded SB steps, at two neighbouring rebonded atoms at a step's foot (bare Si and bare Ge)"], "about": "Plane-wave PAW DFT on slabs in the DFT code, with no zero-point terms. A learned potential proposed the structures, r²SCAN+rVV10 converged them, and any other method is a single point on those. This sort of step missed our check against measurements. Against 3 measured activation energies of hydrides' and HCl's sticking on Si(001) and Ge(001), with zero-point terms added and the lowest of our mechanisms for each, r²SCAN+rVV10 was off by 0.33 eV on average (98% of their mean size), and too low in each. On the same structures the error was 0.26 eV (77%) in HSE06-D3(BJ), 0.21 eV (62%) in rev-vdW-DF2, 0.19 eV (57%) in RPBE. An apparent activation energy of sticking is only a rough measure of the saddle's energy from the gas. RPBE has no dispersion term, so can put a state that dispersion binds, as it does a large adsorbed molecule, far too high. The methods' agreement is therefore also counted without it."}, {"for": ["(001)-2×1, at the two atoms of one dimer (bare Si and bare Ge)", "(110), at two bonded surface atoms (bare Si and bare Ge)"], "about": "Plane-wave PAW DFT on slabs in the DFT code, with no zero-point terms. A learned potential proposed the structures, r²SCAN+rVV10 converged them, and any other method is a single point on those. This sort of step missed our check against measurements. Against 3 measured activation energies of hydrides' and HCl's sticking on Si(001) and Ge(001), with zero-point terms added and the lowest of our mechanisms for each, r²SCAN+rVV10 was off by 0.33 eV on average (98% of their mean size), and too low in each. On the same structures the error was 0.26 eV (77%) in HSE06-D3(BJ), 0.21 eV (62%) in rev-vdW-DF2, 0.19 eV (57%) in RPBE. An apparent activation energy of sticking is only a rough measure of the saddle's energy from the gas. RPBE has no dispersion term, so can put a state that dispersion binds, as it does a large adsorbed molecule, far too high. The methods' agreement is therefore also counted without it. A value “on a cluster” is a hybrid's on the slab, corrected to the named method on a cluster that is cut from it, and so isn't independent of that hybrid's."}], "members": [{"member": "(001)-2×1 with rebonded SB steps, at two neighbouring rebonded atoms at a step's foot (bare Si and bare Ge)", "r²SCAN+rVV10": -0.53, "HSE06-D3(BJ)": -0.72, "rev-vdW-DF2": -0.72, "RPBE": -0.02}, {"member": "(001)-2×1, at the two atoms of one dimer (bare Si and bare Ge)", "r²SCAN+rVV10": -0.52, "CCSD(T) on a cluster": -0.57, "HSE06-D3(BJ)": -0.7, "rev-vdW-DF2": -0.51, "RPBE": 0.25, "ωB97M-V": -0.64}, {"member": "(110), at two bonded surface atoms (bare Si and bare Ge)", "r²SCAN+rVV10": -0.47, "CCSD(T) on a cluster": -0.47, "HSE06-D3(BJ)": -0.62, "rev-vdW-DF2": -0.43, "RPBE": 0.23, "ωB97M-V on a cluster": -0.54}], "agreement": {"margin": 0.03, "all methods but RPBE and CCSD(T) on a cluster and ωB97M-V on a cluster": {"on_each_member's_sign": {"agree": 3, "disagree": 0}, "on_each_pair's_order": {"agree": 2, "disagree": 0, "too_close_to_tell": 1}}, "all methods": {"on_each_member's_sign": {"agree": 0, "disagree": 2, "too_close_to_tell": 1}, "on_each_pair's_order": {"agree": 1, "disagree": 0, "too_close_to_tell": 2}}, "HSE06-D3(BJ) against r²SCAN+rVV10": {"on_each_member's_sign": {"agree": 3, "disagree": 0}, "on_each_pair's_order": {"agree": 2, "disagree": 0, "too_close_to_tell": 1}, "mean_difference": -0.173, "mean_absolute_difference_as_percent_of_the_mean_size": 34.2, "mean_absolute_difference_in_changes_between_members_as_percent_of_their_mean_size": 66.7}, "rev-vdW-DF2 against r²SCAN+rVV10": {"on_each_member's_sign": {"agree": 3, "disagree": 0}, "on_each_pair's_order": {"agree": 2, "disagree": 0, "too_close_to_tell": 1}, "mean_difference": -0.0467, "mean_absolute_difference_as_percent_of_the_mean_size": 15.8, "mean_absolute_difference_in_changes_between_members_as_percent_of_their_mean_size": 383.3}, "RPBE against r²SCAN+rVV10": {"on_each_member's_sign": {"agree": 0, "disagree": 2, "too_close_to_tell": 1}, "on_each_pair's_order": {"agree": 1, "disagree": 0, "too_close_to_tell": 2}, "mean_difference": 0.66, "mean_absolute_difference_as_percent_of_the_mean_size": 130.3, "mean_absolute_difference_in_changes_between_members_as_percent_of_their_mean_size": 433.3}, "CCSD(T) on a cluster against r²SCAN+rVV10": {"on_each_member's_sign": {"agree": 2, "disagree": 0}, "on_each_pair's_order": {"agree": 1, "disagree": 0}, "mean_difference": -0.025, "mean_absolute_difference_as_percent_of_the_mean_size": 5.1, "mean_absolute_difference_in_changes_between_members_as_percent_of_their_mean_size": 100.0}}}, {"quantity": "the reaction energy, in eV", "methods_and_checks": [{"for": ["(001)-2×1 with rebonded SB steps, at two neighbouring rebonded atoms at a step's foot (bare Si and bare Ge)"], "about": "Plane-wave PAW DFT on slabs in the DFT code, with no zero-point terms. A learned potential proposed the structures, r²SCAN+rVV10 converged them, and any other method is a single point on those. This sort of step missed our check against measurements. Against 3 measured activation energies of hydrides' and HCl's sticking on Si(001) and Ge(001), with zero-point terms added and the lowest of our mechanisms for each, r²SCAN+rVV10 was off by 0.33 eV on average (98% of their mean size), and too low in each. On the same structures the error was 0.26 eV (77%) in HSE06-D3(BJ), 0.21 eV (62%) in rev-vdW-DF2, 0.19 eV (57%) in RPBE. An apparent activation energy of sticking is only a rough measure of the saddle's energy from the gas. RPBE has no dispersion term, so can put a state that dispersion binds, as it does a large adsorbed molecule, far too high. The methods' agreement is therefore also counted without it."}, {"for": ["(001)-2×1, at the two atoms of one dimer (bare Si and bare Ge)", "(110), at two bonded surface atoms (bare Si and bare Ge)"], "about": "Plane-wave PAW DFT on slabs in the DFT code, with no zero-point terms. A learned potential proposed the structures, r²SCAN+rVV10 converged them, and any other method is a single point on those. This sort of step missed our check against measurements. Against 3 measured activation energies of hydrides' and HCl's sticking on Si(001) and Ge(001), with zero-point terms added and the lowest of our mechanisms for each, r²SCAN+rVV10 was off by 0.33 eV on average (98% of their mean size), and too low in each. On the same structures the error was 0.26 eV (77%) in HSE06-D3(BJ), 0.21 eV (62%) in rev-vdW-DF2, 0.19 eV (57%) in RPBE. An apparent activation energy of sticking is only a rough measure of the saddle's energy from the gas. RPBE has no dispersion term, so can put a state that dispersion binds, as it does a large adsorbed molecule, far too high. The methods' agreement is therefore also counted without it. A value “on a cluster” is a hybrid's on the slab, corrected to the named method on a cluster that is cut from it, and so isn't independent of that hybrid's."}], "members": [{"member": "(001)-2×1 with rebonded SB steps, at two neighbouring rebonded atoms at a step's foot (bare Si and bare Ge)", "r²SCAN+rVV10": -2.52, "HSE06-D3(BJ)": -2.75, "rev-vdW-DF2": -2.46, "RPBE": -1.84}, {"member": "(001)-2×1, at the two atoms of one dimer (bare Si and bare Ge)", "r²SCAN+rVV10": -2.41, "CCSD(T) on a cluster": -2.55, "HSE06-D3(BJ)": -2.6, "rev-vdW-DF2": -2.16, "RPBE": -1.54, "ωB97M-V": -2.55}, {"member": "(110), at two bonded surface atoms (bare Si and bare Ge)", "r²SCAN+rVV10": -2.27, "CCSD(T) on a cluster": -2.42, "HSE06-D3(BJ)": -2.48, "rev-vdW-DF2": -1.98, "RPBE": -1.13, "ωB97M-V on a cluster": -2.42}], "agreement": {"margin": 0.03, "all methods but RPBE and CCSD(T) on a cluster and ωB97M-V on a cluster": {"on_each_member's_sign": {"agree": 3, "disagree": 0}, "on_each_pair's_order": {"agree": 3, "disagree": 0}}, "all methods": {"on_each_member's_sign": {"agree": 3, "disagree": 0}, "on_each_pair's_order": {"agree": 3, "disagree": 0}}, "HSE06-D3(BJ) against r²SCAN+rVV10": {"on_each_member's_sign": {"agree": 3, "disagree": 0}, "on_each_pair's_order": {"agree": 3, "disagree": 0}, "mean_difference": -0.21, "mean_absolute_difference_as_percent_of_the_mean_size": 8.7, "mean_absolute_difference_in_changes_between_members_as_percent_of_their_mean_size": 16.0}, "rev-vdW-DF2 against r²SCAN+rVV10": {"on_each_member's_sign": {"agree": 3, "disagree": 0}, "on_each_pair's_order": {"agree": 3, "disagree": 0}, "mean_difference": 0.2, "mean_absolute_difference_as_percent_of_the_mean_size": 8.3, "mean_absolute_difference_in_changes_between_members_as_percent_of_their_mean_size": 92.0}, "RPBE against r²SCAN+rVV10": {"on_each_member's_sign": {"agree": 3, "disagree": 0}, "on_each_pair's_order": {"agree": 3, "disagree": 0}, "mean_difference": 0.897, "mean_absolute_difference_as_percent_of_the_mean_size": 37.4, "mean_absolute_difference_in_changes_between_members_as_percent_of_their_mean_size": 184.0}, "CCSD(T) on a cluster against r²SCAN+rVV10": {"on_each_member's_sign": {"agree": 2, "disagree": 0}, "on_each_pair's_order": {"agree": 1, "disagree": 0}, "mean_difference": -0.145, "mean_absolute_difference_as_percent_of_the_mean_size": 6.2, "mean_absolute_difference_in_changes_between_members_as_percent_of_their_mean_size": 7.1}}}]}